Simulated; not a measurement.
{"formula": "PtGa2Al8", "space_group": "C2/m", "property": "optical response and colour of a metal", "method": {"name": "r²SCAN", "program": "dft", "known_error": "In our tests on 21 metals, its reflectance near 633 nm missed the measured one by 4 percentage points in the median, but by 19 to 28 in copper, TiN and AuAl₂, and in an earlier test by 38 in VN."}, "notes": ["The spectrum is that of independent particles, without local fields or spin–orbit coupling. The free electrons' damping isn't calculated, but taken as 0.1 eV. The transitions between bands are smeared by 0.1 eV, and their lifetimes, which would smooth peaks and dips, are left out.", "A reflectance is a flat surface's at normal incidence, and the colour is that of its mirror reflection in daylight. They and ε are means over polarisations. The film is free-standing and has that mean ε, and the sunlight is AM1.5G. The sphere is far smaller than the wavelength, and a value for a range is a mean over photon energy.", "The lowest plasmon is taken as the first energy at which ε₁ rises through zero with an ε₂ under 2, or under 5 if that zero is sharp. The strongest peak of energy loss can lie far higher. Over 8 eV ε₁ often grazes zero, so the plasmon can be many eV wide, and another zero could have counted. Its energy hasn't been tested against measurement."], "structure": {"cell": {"a": 15.749, "b": 4.443, "c": 5.467, "beta": 98.46}, "sites": [["Pt", "2a", 0, 0, 0], ["Ga", "4i", 0.3388, 0, 0.4651], ["Al", "4i", 0.1238, 0, 0.7667], ["Al", "4i", 0.1473, 0, 0.272], ["Al", "4i", 0.2928, 0, 0.9763], ["Al", "4i", 0.5025, 0, 0.7501]], "relaxed_in": "r²SCAN", "starting_structure": "a calculated one from the Alexandria database"}, "values": {"unscreened_plasma_energy_of_free_electrons_eV": 5.97, "least_unscreened_plasma_energy_over_polarisations_eV": 4.7, "polarisation_of_plasmon_and_onset": "in the direction in which the crystal conducts best", "lowest_plasmon_eV": 15.24, "interband_onset_eV": null, "reflectance_percent": {"450 nm": 76, "550 nm": 76, "633 nm": 75, "650 nm": 75}, "permittivity_at_633_nm": {"ε1": -23, "ε2": 42}, "interband_ε2": {"0.5 eV": 119, "0.75 eV": 79, "1 eV": 75, "1.25 eV": 61, "1.5 eV": 51, "2 eV": 40, "3 eV": 16, "5 eV": 3.8}, "plasmonic_quality_−ε1/ε2_at_633_nm": 0.56, "colour_CIELAB": {"L*": 90, "a*": 0, "b*": 0, "C*": 0}, "sunlight_absorbed_by_an_opaque_piece_percent": 23, "daylight_through_a_10_nm_film_percent": 10, "width_of_hyperbolic_range_eV": 0.0, "absorption_of_a_small_sphere_in_water_um2_per_um3": {"400 to 700 nm": 7.0, "700 to 1350 nm": 2.1}, "mean_interband_ε2_from_800_to_2500_nm": 72}, "ground_state": {"method": "r²SCAN", "program": "dft", "energy_above_hull_meV_per_atom": 137, "magnetic_order": "none"}, "notes_on_the_results": {"notes": ["The free electrons' plasma energy is 5.97 eV (6.7 along b, 6.3 at 21° from c and 4.7 at 12° from a). The plasmon is given for light polarised in the direction in which the crystal conducts best. With the transitions between bands, the lowest plasmon lies at 15.24 eV, where that polarisation's ε₁ rises through zero and ε₂, with the free electrons' part, is 0.28.", "For light polarised in the direction in which the crystal conducts best, the ε₂ of the transitions between bands is already over 1 at 0.3 eV, the lowest energy that is looked at, so no onset is given. A clear window, in which it stays under 1 just above the plasmon, is looked for only where the plasmon lies under 5 eV.", "At 633 nm, depending on the polarisation, the reflectance runs from 72 to 78%, a contrast of 7 points by the unrounded values.", "The absorption of a small sphere of it in water has no strong, clear peak between 0.5 and 5 eV, but rises to 64 μm² per μm³ by 5 eV. The sphere's plasmon needs ε₁ near −3.5 and a small ε₂.", "From 0.61 eV to 1.32 eV, ε₁ is negative for one polarisation and positive for another. But to count as hyperbolic it has to be larger in size than ε₂ in both, and no such range is 0.05 eV wide. Within that stretch it comes nearest at 0.90 eV, where ε is −72 + 91i along b and 24 + 77i at 21° from a."]}, "run_times": {"this_property": ["r²SCAN single point with independent-particle optics (11 atoms, 360 k-points, 180-point k-mesh for the optics, 97 bands, k·p interpolation between the k-points): 41 s on 16 vCPUs (Intel Xeon)."]}}